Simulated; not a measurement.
{"formula": "CsLi2AcBi2", "space_group": "P-3m1", "property": "spin–orbit splittings at the band edges", "method": {"name": "r²SCAN with spin–orbit coupling", "program": "dft", "known_error": "In our tests on 11 semiconductors with no atom heavier than tellurium, r²SCAN's split-off energies were typically 5% under the measured ones (in Carrier and Wei, arXiv:cond-mat/0403409), while its gaps are usually too narrow, and its spin splittings have had only one test against measurement (Sakano et al., arXiv:1205.3005)."}, "notes": ["The bands, and so the gap, were made self-consistent with spin–orbit coupling, with no atom moved.", "The crystal has an inversion, which with time reversal keeps every level twofold, so no band's spins are split.", "The remaining notes are on the crystal's structure and ground state.", "The ground state's two gaps alone don't show whether spin–orbit coupling has inverted the bands.", "Without spin–orbit coupling, the gap in r²SCAN+rVV10 of a compound of Pb, Bi or Po can be far wider than the real one, as it is in PbTe and Bi₂Te₃.", "With spin–orbit coupling a gap in r²SCAN+rVV10 is usually too narrow, unless the bands are inverted, so it needn't be nearer the real one than the gap without."], "caution": "Some of these results are doubtful; see the notes after them.", "values": {"r²SCAN_gap_without_the_coupling_eV": 1.0, "r²SCAN_gap_with_the_coupling_eV": 0.46, "valence_top_at": "Γ", "conduction_bottom_at": "M", "valence_spin_splitting_meV": 0, "valence_spin_splitting_coefficient_α_eV_Å": 0, "conduction_spin_splitting_meV": 0, "conduction_spin_splitting_coefficient_α_eV_Å": 0}, "structure": {"cell": {"a": 4.924, "c": 9.961}, "sites": [["Cs", "1a", 0, 0, 0], ["Li", "2d", "1/3", "2/3", 0.2743], ["Ac", "1b", 0, 0, 0.5], ["Bi", "2d", "1/3", "2/3", 0.7039]], "relaxed_in": "r²SCAN+rVV10", "starting_structure": "a calculated one from the Alexandria database"}, "ground_state": {"method": "r²SCAN+rVV10", "program": "dft", "energy_above_hull_meV_per_atom": 0, "magnetic_order": "none"}, "notes_on_the_results": {"notes": ["In so narrow a gap the coupling may have inverted the bands, which this calculation doesn't check.", "Without the coupling, the valence edge at Γ has three levels within 210 meV. With it, the second pair of levels there lies 193 meV lower than the first, and the third 1.26 eV lower. The closest fit to one threefold level has a split-off energy of 1.15 eV. That doesn't count as a value, since without the coupling another level lies 1.00 eV lower, and the coupling here may be strong enough to mingle the two.", "Without the coupling, the conduction edge isn't a threefold level that lies clear of the other bands, so it gets no split-off energy."]}, "run_times": {"this_property": ["r²SCAN single point, 2 runs (6 atoms): 9 s (243 k-points) and 10 s (75 k-points) on 4 vCPUs (Intel Xeon).", "r²SCAN single point with band energies, 2 runs (6 atoms, 75 k-points): 12 s (bands at 21 k-points) and 16 s (bands at 69 k-points) on 4 vCPUs (Intel Xeon).", "r²SCAN+SOC single point with band energies (6 atoms, 75 k-points, with a search for the band edges over many further k-points): 63 s on 16 vCPUs (Intel Xeon).", "Together these used 20 vCPU-minutes."]}}